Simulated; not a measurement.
{"formula": "Li2Ag2Cl5", "space_group": "Ima2", "property": "orbital make-up of the electronic states", "method": {"name": "r²SCAN, with Löwdin's projections of the states", "program": "our DFT code", "known_error": "In our tests on 61 crystals, our DFT code and VASP agreed within 0.05 eV on a centre and 1 point on a share nine times in ten, but another choice of orbitals often changes a share by 10 to 60% of itself, and typically moves a centre by 0.1 eV, or by 0.3 for an early metal's d and 0.7 for a metal's p."}, "notes": ["Our DFT code projects the states on free atoms' orbitals, made orthogonal by Löwdin's method, and our own script averages over energy, so counts and shares are approximate.", "A shell's centre is the mean energy of the middle 80% of its filled states, over all its element's atoms, and its marks are the means around their 10% and 90% points. Its count includes its share of the bonds, so a formally empty shell has one too.", "Energies are from the Fermi level, and states are counted down to −12 eV, or −17 for Cl 3p. A shell may have gaps between its marks, so its centre is a mean and needn't be a level. Weight in a distant band can pull a mark far out, and the centre too.", "Densities of states are of both spins, and are converged to about 5%, except beside narrow peaks and in dips. Those at the Fermi level are averaged over about 0.1 eV, so beside a steep edge they take in its tail.", "The rest of the states lies in shells that aren't named, such as most elements' outer s, or in no orbital, as between the atoms. Most metals' empty p shells aren't projected on, so their neighbours' counts and shares take in part of that weight."], "caution": "The crystal's structure or ground state is in some doubt; see the notes after the results.", "structure": {"cell": {"a": 18.481, "b": 6.303, "c": 7.23}, "sites": [["Li", "8c", 0.1319, 0.0166, 0], ["Ag", "4a", 0, 0, 0.3432], ["Ag", "4b", 0.25, 0.5033, 0.8682], ["Cl", "4b", 0.25, 0.6225, 0.4855], ["Cl", "8c", 0.0458, 0.7499, 0.5909], ["Cl", "8c", 0.132, 0.1839, 0.3053]], "relaxed_in": "r²SCAN", "starting_structure": "a calculated one from the Alexandria database"}, "values": {"filled_shells": {"Ag 4d": {"electrons_per_atom": 9.7, "centre_eV": -2.41, "lower_mark_eV": -4.1, "upper_mark_eV": -0.5}, "Cl 3p": {"electrons_per_atom": 5.6, "centre_eV": -2.37, "lower_mark_eV": -4.0, "upper_mark_eV": -0.7}}, "states_at_the_fermi_level_per_eV_per_atom": 0.49, "mean_states_per_eV_per_atom_in_ranges_from_the_fermi_level": {"−1.5 to 0 eV": 1.01, "−0.3 to 0 eV": 0.77, "0 to 0.3 eV": 0.27, "0 to 1.5 eV": 0.075}, "shares_at_the_fermi_level_percent": {"Cl 3p": 59, "Ag 4d": 39, "the rest": 2}, "states_at_the_fermi_level_per_eV_per_atom_of_its_element": {"Ag 4d": 0.86, "Cl 3p": 0.52}}, "ground_state": {"method": "r²SCAN", "program": "our DFT code", "energy_above_hull_meV_per_atom": 68, "magnetic_order": "none"}, "notes_on_the_results": {"notes": ["Within 1.5 eV of the Fermi level the density of states, per eV and atom and averaged over about 0.1 eV, is highest (2.06) at −1.45 eV. Within 1.5 eV of the Fermi level it is lowest (0.000) at the upper end of that range.", "The remaining notes are on the crystal's structure and ground state.", "By the formula's charges, there are holes on its Ag or its anions, which r²SCAN may spread too far. So the real crystal may have moments or a gap, as most other salts with such holes do in our calculations."]}, "run_times": {"this_property": ["Our DFT code, r²SCAN single point with density of states (18 atoms, 6×6×6 k-mesh, 11×11×11 k-mesh for the density of states): 2.0 min on 16 vCPUs (Intel Xeon)."]}}